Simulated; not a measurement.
{"formula": "Mn5Ge3", "space_group": "P6_3/mcm", "property": "phonon-limited electrical resistivity", "method": {"name": "Harmonic phonons and their coupling to each spin's electrons by linear response in PBEsol, without spin–orbit coupling, and then the Boltzmann equation with the spins held in the ground state's order, whose result our own script scales to the converged plasma energies", "program": "dft", "known_error": "It leaves out magnons and disorder of the spins, and in our tests it gave 0.24 to 0.79 times the measured resistivities of seven magnets that are ordered at 300 K, and Fe's current a polarisation of 21%, against 77% measured in a film (arXiv:2412.20531)."}, "notes": ["The mesh of phonons stands for a supercell 14 Å wide.", "The resistivity that is given without an axis is the inverse of the conductivity's mean over directions, any mean free path is a mean too, and each plasma energy a root mean square.", "Magnons and disorder of the spins are left out. They add to the resistivity and mix the two spins' currents, the more so the nearer the ordering temperature is, which isn't calculated here.", "A magnet's phonons are interpolated plainly, with no correction from the mesh for the Fermi surface, which can put λ a fifth or more off.", "These numbers are for spins that are held in order, which can itself make directions differ. If the real crystal orders only below 300 K, or not at all, then at 300 K its current isn't polarised, and any disordered moments may scatter more than the phonons do.", "It's in PBEsol since the DFT code's linear response in r²SCAN doesn't take magnets.", "The remaining notes are on the crystal's structure and ground state.", "r²SCAN can give a metal moments that are too large, or that the real one lacks, and can choose the wrong order.", "r²SCAN's large moments on Mn made several metals' volumes over 5% too large in our tests."], "caution": "Some of these results are doubtful; see the notes after them.", "structure": {"cell": {"a": 7.19, "c": 5.002}, "sites": [["Mn", "4d", "1/3", "2/3", 0], ["Mn", "6g", 0.2413, 0, 0.25], ["Ge", "6g", 0.6052, 0, 0.25]], "relaxed_in": "r²SCAN", "starting_structure": "a calculated one from the Materials Project"}, "values": {"resistivity_300K_microohm_cm": 95, "resistivity_by_axis_300K_microohm_cm": {"a": 110, "c": 78}, "current_weighted_mean_free_path_300K_nm": 4.0, "currents_spin_polarisation_towards_the_majority_percent": 71, "largest_size_of_that_polarisation_along_any_direction_percent": 79, "carriers_by_spin": {"majority": {"plasma_energy_eV": 1.9, "states_at_fermi_level_per_eV_per_atom": 0.26, "electron_phonon_coupling_lambda": 0.4, "transport_electron_phonon_coupling": 0.4}, "minority": {"plasma_energy_eV": 1.4, "states_at_fermi_level_per_eV_per_atom": 0.52, "electron_phonon_coupling_lambda": 1.47, "transport_electron_phonon_coupling": 1.25}}}, "measured": ["The measured Curie temperature is about 297 K, from the magnetisation's steepest fall, on a single crystal (Lin et al., arXiv:2203.12778, 2022).", "Measured: resistivity 245 μΩ cm (single crystal, 320 K, PPMS resistivity)."], "ground_state": {"method": "r²SCAN", "program": "dft", "energy_above_hull_meV_per_atom": 0, "magnetic_order": "ferromagnetic"}, "notes_on_the_results": {"notes": ["The values aren't for the structure given, but for the one to which it relaxes again in PBEsol, where its volume is 7.3% smaller. The moments within its atoms' spheres are 23% below the ground state's, and its net moment is 12.47 μB per formula unit, against the ground state's 15.35.", "The current is shared between the spins by Ziman's formula, as if only phonons scattered, and no collision flipped a spin. Its polarisation is then +71% in the mean over directions, and runs from +59% to +79% with the direction.", "Any mean free path isn't scaled to the converged plasma energies, and its convergence wasn't checked. With an eighth of the points on the mesh for the Fermi surface, the resistivity differs by up to 7%. For a spin that carries much of the current, the density of states on the mesh for the Fermi surface is 4% above the converged one, so λ is probably about as much too high. The phonons' own mesh wasn't refined. At q = (0, 0, 0.5) and q = (0.5, 0, 0.5) in the reciprocal axes of the cell that is given, where a distortion would double the primitive cell, the phonons are merely interpolated, so an instability there could be missed."]}, "run_times": {"this_property": ["PBEsol single point, 2 runs (16 atoms, spin-polarised): 9 s (80 k-points) and 30 s (490 k-points) on 4 vCPUs (AMD EPYC).", "PBEsol relaxation (16 atoms, 216 k-points, spin-polarised, 6 steps): 25 s on 16 vCPUs (AMD EPYC).", "PBEsol DFPT electron–phonon coupling with its ground state and Boltzmann resistivity (16 atoms, 96 k-points, 12-point q-mesh, 2,592-point fine k- and q-mesh, spin-polarised): 3.9 h on 60 vCPUs (Intel Xeon).", "Together these used 234 vCPU-hours."]}}